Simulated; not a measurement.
{"film": "amorphous In–Hf–Zn oxide (In:Hf:Zn = 3:1:2)", "defect": "an oxygen vacancy", "series": "Oxygen vacancies in amorphous In–Hf–Zn oxide (In:Hf:Zn = 3:1:2), from site to site", "method": "Plane-wave PAW DFT in our DFT code, at the one k-point (¼, ¼, ¼) and at the film's own fixed lattice. r²SCAN found the structures, with the middle of a smooth cutoff at 330 eV in the searches and then at 540 eV. HSE06, DD-PBE0 and HISS are single points at those structures, at 510 eV. DD-PBE0 has 1/ε∞ = 0.251 of exact exchange, by the film's calculated ε∞, and HISS is a double range-separated hybrid. An even number of electrons was relaxed without spin, and then tested for a lower magnetic state in r²SCAN, but in the hybrids only at saddles with a narrow gap. \"HSE06, relaxed\" is no single point, but has each structure converged again in HSE06. At each charge DFT relaxed starting structures about the site, and for a full shell that stayed there a learned potential proposed more. The lowest form at the site was taken, which needn't be the lowest in the cell. Where hops were searched, it then settled, step by step, into any lower minimum that it reaches with its electrons kept, either over less than 0.2 eV or, if that minimum is no hop away, by a way no higher than its lowest hop. Values are for the settled form unless they say otherwise. A vacancy lies at that O site of the perfect film which is left over when all O are matched to those by the least movement, so it can move while trapped electrons stay on some of the same metals. An ionised one often settles at another site, and its main level then includes that move. Annealing, which wasn't done, would let an ionised one find lower sites and the glass close up further about it, and so raise its levels. Where no other start held two electrons, some moved metals or an O by 1 to 3 Å to make room for them, and how fast such a form arises is unknown. A formation energy has the Fermi level at the conduction edge, counts O from ½O₂ and H from ½H₂ at rest, and has Kumagai and Oba's correction for a charge's images. A level (q/q′) is the Fermi level at which those charges tie. Levels are counted from the same method's conduction edge in the perfect cell, with its atoms at rest, so a negative one is in the gap and a positive one in the band. That edge is at Γ, from a 2×2×2 mesh. Electrons that spread over more than a quarter of the atoms are the band's, and give no value. Atoms' shares and charges, lengths and harmonic wavenumbers are r²SCAN's. A free energy adds the ideal gas and three modes for each atom that comes or goes, and no other change in the film's vibrations or edges. To see whether the glass itself had relaxed, each full shell's form was undone, with any missing O put back in the best of up to 25 holes. A form one hop away wasn't, and may include such a gain. It's the end of one of the lowest few hops, and others may end lower. A metal counts as bonded to O and to H within 2.65 and 2.45 Å for In, 2.75 and 2.45 Å for Hf and 2.5 and 2.25 Å for Zn. A bond to O is broken or made if it passes that by 0.15 Å on both sides. Coordinates are in Å from the O, the vacant site, the H or the middle of two H.", "film's_making": "The film is modelled by 6 cubic and periodic cells of 145 atoms, with no surface and no hydrogen of their own. They're fully oxidised (In at +3, Hf at +4, Zn at +2), so no cation dopes them, and they have no carriers. A learned potential cooled each from a melt, at 30 K/ps from 1,900 to 700 K, at no pressure. Its cations began mixed at random, and cells so small can't show whether they would separate. 1 more of this film's cells was dropped for beginning to crystallise. r²SCAN relaxed the cells to zero pressure, though a cube keeps a shear stress, mostly of 1 to 2 GPa, and aged them: it put a vacancy (neutral, and +2) or a proton at each O, or a hydride beside each metal atom, relaxed, undid that and relaxed again, and kept forms that were over 0.04 eV lower with no O–O or metal–metal bond. A wider search can still find lower ones. A sputtered or ALD film isn't made so, and its structure may differ.", "known_errors": "A random sample of defects was repeated, across some tens of amorphous oxides of In or Sn with various other cations. At the same structures, 34 r²SCAN levels differed in VASP by 0.03 eV, and 70 formation energies by 0.05 (root mean squares; 2 and 4% of the gap). From each method's conduction edge, 136 levels lay on average 0.53 eV higher in r²SCAN than in the RPA with G₀W₀'s edge, and 0.38 higher in HSE06 (20 and 14% of G₀W₀'s gap). DD-PBE0's and HISS's differed from the RPA's by 2 and 4% of it (root mean squares), though their gaps are 19 and 23% wider. None of those was a one-electron level, or that of a hydroxyl's own search. The following tests are of the same methods in amorphous In–Ga–Zn oxides, and not in this film. At 34 sites r²SCAN's search was repeated with twice the effort and another seed. Of their 60 forms, 49 kept their energy within 0.05 eV. Seven came out lower, by up to 0.4 eV (about 30% of r²SCAN's gap), and four higher, by up to 0.75. Forms in five compositions were relaxed again in cells eight times as large, in r²SCAN at the lower cutoff and with no new search. Some bare vacancies then gave their electrons to the band, and fell by 0.4 to 1.5 eV (30% of r²SCAN's gap or more), so the small cell can hold forms that a film wouldn't. They were all three neutral ones whose filled level lay within 0.3 eV of the conduction edge, three of 13 from there to 0.7, and seven of nine at +1 within 0.6, but none of 13 deeper forms. With electrons kept at the defect, 39 levels moved by 0.05 eV (root mean square; 4% of that gap), and 81 formation energies by 0.06, but 20 others, in which more than five atoms move over 0.5 Å, by 0.18 (15%). Where the ionised vacancy barely stays at its site, how far it settles depends on the search. ", "lab_check": "Nothing that this method gives for defects in this film has been checked against measurements. Against six measured amorphous oxides with Sn or Mg, HSE06's gaps were on average 31% too narrow, and HISS's and DD-PBE0's 12 and 15% off (root mean squares). What follows is of the same method in oxides of In, Ga and Zn alone. We found no measured thermodynamic level or formation energy of this defect in an amorphous film, so those and their trends with composition are unchecked. In crystalline ZnO, each method makes the vacancy deep, with no stable +1 charge, as is observed. Its filled level's depth there was 32% (1.0 eV) less than its absorption peak's energy in HSE06, which misses our bar of 0.8 eV, and 9 to 11% less in DD-PBE0 and HISS. With no bar set, 53 neutral vacancies' filled levels in amorphous InGaZnO₄ were compared with the mean optical depths of states in two sorts of transistor, which were put down to vacancies only by comparison with DFT. On average HSE06's were 17 and 31% too shallow, DD-PBE0's 36 and 13% too deep, and HISS's within 15%. HSE06's gap of amorphous InGaZnO₄ is 21% under measured ones, and DD-PBE0's and HISS's are 8 to 9% over.", "cell": {"atoms": "In30 Hf10 Zn20 O85", "side_Å": 12.21, "film's_density_g/cm³": 7.16}, "site": "cell 2, site 99 (In4), an O that was chosen at random, apart from its cell's others", "that_O_in_the_perfect_film": {"its_metals_(and_how_many_O_each_has)": "In at 2.14 Å (5 O), In at 2.17 Å (6 O), In at 2.34 Å (6 O), In at 2.48 Å (6 O)", "Bader_charge_e": -1.29, "electron's_potential_energy_over_the_mean_at_O_eV": -0.26, "atoms_within_3.5_Å_xyz": "O 0.00 0.00 0.00; In 1.20 -1.56 -0.84; In 0.94 1.79 -0.78; In 0.04 0.83 2.19; In -2.25 0.95 -0.44; O -1.01 2.49 -0.99; O 1.74 1.90 1.26; O -1.97 1.56 1.70; O 1.38 -0.91 2.70; O -1.37 -0.78 2.96; O 0.87 -3.16 0.84; O -3.29 -0.67 0.41; O -0.03 -2.96 -1.69; In -0.16 -2.40 2.43; O 1.89 -0.71 -2.77"}, "cell's_gap_eV": {"r²SCAN": 1.65, "HSE06": 2.68, "DD-PBE0": 3.4, "HISS": 3.58, "HSE06, relaxed": 2.74}, "calculated_static_permittivity_in_the_correction": 17.2, "charges": [{"charge": "+2", "starting_structures": "29, of which 5 went to another place or bonding", "has_settled_at_another_O_site": {"its_metals_(and_how_many_O_each_has)": "Zn at 1.97 Å (4 O), Hf at 2.11 Å (6 O), In at 2.17 Å (6 O), Hf at 2.32 Å (7 O)", "Bader_charge_e": -1.31, "electron's_potential_energy_over_the_mean_at_O_eV": 0.16}, "from_the_chosen_site_Å": 5.29, "film's_change": {"furthest_move": "O by 2.68 Å", "move_over_0.5_Å": "4 O", "bonds_broken": "2 In–O, 3 Hf–O and 2 Zn–O", "bonds_made": "4 In–O and 2 Zn–O"}, "atoms_within_3.5_Å_xyz": "O 0.96 -1.61 0.64; Zn -1.76 -0.09 1.08; O -1.72 1.20 -0.52; Hf -0.12 1.08 -1.88; O -0.78 -0.82 -2.00; In 1.50 0.24 1.75; O 1.67 -0.02 -1.89; O -0.50 0.48 2.43; Hf 0.81 -1.97 -1.54; O 0.99 2.55 -1.10; O -2.01 -2.02 1.37; O -0.50 -3.33 -0.78; O 2.26 2.20 1.50", "formation_energy_eV": {"r²SCAN": 2.7, "HSE06": 2.78, "DD-PBE0": 3.45, "HISS": 3.79, "HSE06, relaxed": 2.84}, "of_which_the_images'_correction_in_r²SCAN_eV": 0.33, "formation_energy_at_the_chosen_site,_before_it_settles_eV": {"r²SCAN": 4.17, "HSE06": 4.25, "DD-PBE0": 4.91, "HISS": 5.33, "HSE06, relaxed": 4.31}}, {"charge": "+1", "starting_structures": "5, of which 1 gave electrons to the conduction band", "trapped_electrons": {"of_the_highest_filled_level": "In with 4 O has 31% (and gains 0.45 e), In with 5 O has 8% (and gains 0.13 e)", "closest_of_those_metals": "In–In at 3.40 Å, against 3.37 in the perfect film"}, "film's_change": {"furthest_move": "O by 1.01 Å", "move_over_0.5_Å": "10 O, 1 Zn and 1 In", "bonds_broken": "3 In–O and 3 Zn–O", "bonds_made": "3 In–O, 1 Hf–O and 5 Zn–O"}, "trapped_electrons'_Kohn–Sham_level_eV": {"r²SCAN": -0.87, "HSE06": -1.35, "DD-PBE0": -2.03, "HISS": -1.87, "HSE06, relaxed": -1.37}, "formation_energy_eV": {"r²SCAN": 4.16, "HSE06": 4.11, "DD-PBE0": 4.46, "HISS": 4.92, "HSE06, relaxed": 4.15}, "of_which_the_images'_correction_in_r²SCAN_eV": 0.13}, {"charge": "0", "starting_structures": "31", "trapped_electrons": {"of_the_highest_filled_level": "In with 3 O has 26% (and gains 0.74 e), In with 5 O has 13% (and gains 0.39 e)", "closest_of_those_metals": "In–In at 2.87 Å, against 3.37 in the perfect film"}, "film's_change": {"furthest_move": "O by 0.38 Å", "bonds_made": "1 Zn–O"}, "atoms_within_3.5_Å_xyz": "In 0.96 1.55 -0.79; In 1.16 -1.31 -0.98; In -0.05 1.02 2.36; O -0.96 2.25 -1.00; O 1.66 1.85 1.28; In -2.55 1.15 -0.45; O 1.35 -0.79 2.67; O -2.04 1.61 1.69; O -1.37 -0.72 2.94; O 0.04 -2.93 -1.66; O -3.32 -0.60 0.37; In -0.14 -2.35 2.46; O 0.85 -3.23 0.93", "trapped_electrons'_Kohn–Sham_level_eV": {"r²SCAN": -1.15, "HSE06": -1.72, "DD-PBE0": -2.4, "HISS": -2.24, "HSE06, relaxed": -1.72}, "formation_energy_eV": {"r²SCAN": 3.49, "HSE06": 3.15, "DD-PBE0": 3.17, "HISS": 3.49, "HSE06, relaxed": 3.14}, "a_lower_form_one_hop_away": {"hop": "the vacancy moves", "barrier_in_r²SCAN_eV": 0.34, "formation_energy_eV": {"r²SCAN": 3.11, "HSE06": 2.76, "DD-PBE0": 2.79, "HISS": 3.16, "HSE06, relaxed": 2.76}}}], "level_(+2/0)_from_the_conduction_edge_eV": {"r²SCAN": 0.39, "HSE06": 0.18, "DD-PBE0": -0.14, "HISS": -0.15, "HSE06, relaxed": 0.15}, "that_level_with_the_lower_forms_one_hop_away_eV": {"r²SCAN": 0.2, "HSE06": -0.01, "DD-PBE0": -0.33, "HISS": -0.32, "HSE06, relaxed": -0.04}, "stable_charge_at_the_conduction_edge,_before_any_hop": {"r²SCAN": "+2", "HSE06": "+2", "DD-PBE0": "0", "HISS": "0", "HSE06, relaxed": "+2"}, "those_methods_agree_on_it": false, "levels_with_every_charge_at_the_chosen_site_eV": {"(+2/0)": {"r²SCAN": -0.34, "HSE06": -0.55, "DD-PBE0": -0.87, "HISS": -0.92, "HSE06, relaxed": -0.58}, "(+2/+1)": {"r²SCAN": -0.01, "HSE06": -0.13, "DD-PBE0": -0.45, "HISS": -0.41, "HSE06, relaxed": -0.16}, "(+1/0)": {"r²SCAN": -0.67, "HSE06": -0.96, "DD-PBE0": -1.3, "HISS": -1.43, "HSE06, relaxed": -1.01}}, "correlation_energy_U_there,_the_second_electron's_level_less_the_first's_eV": {"r²SCAN": -0.66, "HSE06": -0.83, "DD-PBE0": -0.85, "HISS": -1.01, "HSE06, relaxed": -0.85}, "notes": ["In HSE06 and relaxed HSE06, the other charge is the stable one after that hop."], "note_on_the_runs": "A run of rough relaxations has up to four, with the time of all and the steps of the longest.", "run_times": ["rough r²SCAN relaxations of a search, in our DFT code, 31 runs (144 to 145 atoms): 67 to 2,113 s each on 4 vCPUs (AMD EPYC, Intel Xeon).", "relaxations with a learned potential, and not DFT, 2 runs (144 atoms): 7 to 8 s each on one shared H100.", "r²SCAN relaxation and single point, in our DFT code, 5 runs (144 to 145 atoms): 187 to 504 s each on 8 vCPUs (AMD EPYC, Intel Xeon).", "single points in HSE06, DD-PBE0, HISS, with the search for lower states, in our DFT code, 5 runs (144 to 145 atoms): 42 to 95 s each on one H100.", "HSE06 relaxation and single point, in our DFT code, 5 runs (144 to 145 atoms): 22 to 57 s each on one H100.", "the molecule O₂ in each method, in our DFT code (2 atoms): 559 s on 8 vCPUs (Intel Xeon).", "r²SCAN force constants by finite differences, in our DFT code (145 atoms): 154 s on 8 vCPUs (AMD EPYC).", "single points in r²SCAN, HSE06, DD-PBE0, HISS, with the search for lower states, in our DFT code (145 atoms): 2,142 s on 32 vCPUs (AMD EPYC).", "single points in HSE06, with the search for lower states, in our DFT code (145 atoms): 621 s on 32 vCPUs (AMD EPYC)."]}